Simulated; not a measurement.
{"formula": "Co2Ni9Zn", "space_group": "P4/mmm", "property": "electric field gradients and quadrupole couplings", "method": {"name": "r²SCAN", "program": "our DFT code", "known_error": "In our tests on 74 crystals, none a known magnet or with a U, 83 quadrupole couplings lay typically 10% from the measured ones, but small ones can be far off, and in four salts with nearly degenerate d orbitals Fe's Mössbauer splittings were mostly 1.6 to 3 times too large."}, "notes": ["The gradients are for atoms at rest. Vzz is the tensor's principal value of largest size. A coupling is the size of eQVzz/h, for the isotope's tabulated quadrupole moment Q (Stone, IAEA, INDC(NDS)-0833, 2021). A site's number counts its element's sites in the structure's order.", "The gradient at Ni1, Ni2, Ni3 and Ni4 is less sure than the known error says. In our repeats of gradients over 0.3 × 10²¹ V/m² that passed our other checks, our DFT code's and VASP's sizes differed by over a quarter at 17 of 48 sites of Ni and 12 of 44 of Ir, against 4% of all others.", "The gradients are those of the magnetic state, whose order, uneven filling of the orbitals or slight distortion can give a site a gradient or an asymmetry that the structure's symmetry forbids. Where it makes a site's atoms differ, the largest is given. An NQR line leaves out the hyperfine field of that order, which would split it.", "The remaining notes are on the crystal's structure and ground state.", "r²SCAN puts the magnetic metals Cr, Fe and Co too low in energy beside many of their compounds, so one that has been made can seem unstable, most of all where that element is among its competing phases.", "r²SCAN can give a metal moments that are too large, or that the real one lacks, and can choose the wrong order."], "caution": "Some of these results are doubtful; see the notes after them.", "structure": {"cell": {"a": 3.488, "c": 10.589}, "sites": [["Co", "2g", 0, 0, 0.3319], ["Ni", "1c", 0.5, 0.5, 0], ["Ni", "2e", 0, 0.5, 0.5], ["Ni", "2h", 0.5, 0.5, 0.3355], ["Ni", "4i", 0, 0.5, 0.1708], ["Zn", "1a", 0, 0, 0]], "relaxed_in": "r²SCAN", "starting_structure": "a calculated one from the Alexandria database"}, "values": {"sites": {"Co": {"Vzz_1e21_V_per_m2": -3.91, "asymmetry": 0.0, "Vzz_axis": "along c", "isotope": "59Co", "quadrupole_coupling_size_MHz": 39.7, "highest_NQR_line_MHz": 8.51}, "Ni1": {"Vzz_1e21_V_per_m2": 1.24, "asymmetry": 0.0, "isotope": "61Ni", "quadrupole_coupling_size_MHz": 4.84, "highest_NQR_line_MHz": 2.42}, "Ni2": {"Vzz_1e21_V_per_m2": -1.39, "asymmetry": 0.74, "isotope": "61Ni", "quadrupole_coupling_size_MHz": 5.43, "highest_NQR_line_MHz": 2.95}, "Ni3": {"Vzz_1e21_V_per_m2": -0.54, "asymmetry": 0.0, "isotope": "61Ni", "quadrupole_coupling_size_MHz": 2.11, "highest_NQR_line_MHz": 1.06}, "Ni4": {"Vzz_1e21_V_per_m2": -0.36, "asymmetry": 0.03, "isotope": "61Ni", "quadrupole_coupling_size_MHz": 1.43, "highest_NQR_line_MHz": 0.713}, "Zn": {"Vzz_1e21_V_per_m2": 0.24, "asymmetry": 0.0, "isotope": "67Zn", "quadrupole_coupling_size_MHz": 0.696, "highest_NQR_line_MHz": 0.209}}}, "ground_state": {"method": "r²SCAN", "program": "our DFT code", "energy_above_hull_meV_per_atom": 12, "magnetic_order": "ferromagnetic"}, "notes_on_the_results": {"notes": ["By Löwdin's projections, Co's d orbitals hold 7.70 electrons, and dxy + dx²−y² − (dxz + dyz)/2 − dz² is −0.13, with z along the axis of Vzz. These counts move charge from anions to cations, so they compare only between sites with like neighbours, and to about 0.03 electron. A positive imbalance makes Vzz more positive, but uneven p orbitals, which aren't counted, often outweigh it.", "At Ni1, Ni2, Ni3, Ni4 and Zn, a coarser mesh of k-points may change the gradient by up to a quarter, or by 0.04 × 10²¹ V/m² where it is small."]}, "run_times": {"this_property": ["Our DFT code, r²SCAN single point with electric field gradients, 2 runs (12 atoms, spin-polarised): 45 s (726 k-points) and 73 s (1,352 k-points) on 16 vCPUs (AMD EPYC).", "Our DFT code, r²SCAN single point (12 atoms, 726 k-points, spin-polarised): 59 s on 16 vCPUs (AMD EPYC).", "Together these used 47 vCPU-minutes."]}}